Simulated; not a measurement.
{"formula": "Pt2MnGe", "space_group": "Cmcm", "property": "orbital make-up of the electronic states", "method": {"name": "r²SCAN, with Löwdin's projections of the states", "program": "our DFT code", "known_error": "In our tests on 61 crystals, our DFT code and VASP agreed within 0.05 eV on a centre and 1 point on a share nine times in ten, but another choice of orbitals often changes a share by 10 to 60% of itself, and typically moves a centre by 0.1 eV, or by 0.3 for an early metal's d and 0.7 for a metal's p."}, "notes": ["Our DFT code projects the states on free atoms' orbitals, made orthogonal by Löwdin's method, and our own script averages over energy, so counts and shares are approximate.", "A shell's centre is the mean energy of the middle 80% of its filled states, over all its element's atoms, and its marks are the means around their 10% and 90% points. Its count includes its share of the bonds, so a formally empty shell has one too.", "Energies are from the Fermi level, and states are counted down to −12 eV, or −17 for Ge 4s and Ge 4p. A shell may have gaps between its marks, so its centre is a mean and needn't be a level. Weight in a distant band can pull a mark far out, and the centre too.", "Densities of states are of both spins, and are converged to about 5%, except beside narrow peaks and in dips. Those at the Fermi level are averaged over about 0.1 eV, so beside a steep edge they take in its tail.", "The rest of the states lies in shells that aren't named, such as most elements' outer s, or in no orbital, as between the atoms. Most metals' empty p shells aren't projected on, so their neighbours' counts and shares take in part of that weight.", "These states are calculated without spin–orbit coupling, which would split Pt 5d.", "The remaining notes are on the crystal's structure and ground state.", "r²SCAN can give a metal moments that are too large, or that the real one lacks, and can choose the wrong order."], "caution": "The crystal's structure or ground state is in some doubt; see the notes after the results.", "structure": {"cell": {"a": 3.367, "b": 10.52, "c": 7.067}, "sites": [["Pt", "8f", 0, 0.1277, 0.0427], ["Mn", "4c", 0, 0.4704, 0.25], ["Ge", "4c", 0, 0.7443, 0.25]], "relaxed_in": "r²SCAN", "starting_structure": "a calculated one from the Alexandria database"}, "values": {"filled_shells": {"Pt 5d": {"electrons_per_atom": 9.1, "centre_eV": -3.83, "lower_mark_eV": -6.0, "upper_mark_eV": -1.7}, "Mn 3d": {"electrons_per_atom": 5.5, "centre_eV": -3.26, "lower_mark_eV": -5.1, "upper_mark_eV": -1.6}, "Ge 4s": {"electrons_per_atom": 1.5, "centre_eV": -9.73, "lower_mark_eV": -11.8, "upper_mark_eV": -2.3}, "Ge 4p": {"electrons_per_atom": 2.9, "centre_eV": -4.95, "lower_mark_eV": -7.5, "upper_mark_eV": -1.0}}, "states_at_the_fermi_level_per_eV_per_atom": 0.25, "mean_states_per_eV_per_atom_in_ranges_from_the_fermi_level": {"−1.5 to 0 eV": 0.44, "−0.3 to 0 eV": 0.27, "0 to 0.3 eV": 0.26, "0 to 1.5 eV": 0.37}, "shares_at_the_fermi_level_percent": {"Pt 5d": 35, "Ge 4p": 25, "Mn 3d": 16, "Ge 4s": 7, "the rest": 18}, "states_at_the_fermi_level_per_eV_per_atom_of_its_element": {"Pt 5d": 0.18, "Mn 3d": 0.16, "Ge 4s": 0.067, "Ge 4p": 0.25}}, "ground_state": {"method": "r²SCAN", "program": "our DFT code", "energy_above_hull_meV_per_atom": 79, "magnetic_order": "ferromagnetic", "kind_of_order_is_decided_in_this_method": false}, "notes_on_the_results": {"notes": ["Within 1.5 eV of the Fermi level the density of states, per eV and atom and averaged over about 0.1 eV, is highest (1.03) at the lower end of that range. Within 1.5 eV of the Fermi level it is lowest (0.25) at +0.05 eV.", "The remaining notes are on the crystal's structure and ground state.", "The magnetic order is undecided, since the lowest states are too close to rank with confidence."]}, "run_times": {"this_property": ["Our DFT code, r²SCAN single point with density of states (8 atoms, 605 k-points, 4,000-point k-mesh for the density of states, spin-polarised): 50 s on 16 vCPUs (AMD EPYC)."]}}